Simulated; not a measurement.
{"formula": "CoAs3", "space_group": "Im-3", "property": "the optical frequencies, with the atoms that move in each", "method": {"name": "lattice dynamics at Γ, starting from the crystal as relaxed in RPBE", "program": "our DFT code", "run_in": "RPBE", "as_run": ["Our DFT code calculated the vibrations at Γ by perturbation theory in RPBE, for the relaxed crystal."], "in_general": "The harmonic frequencies at the zone centre of the primitive cell are calculated in the ground state's own method and magnetic order, for a metal or an insulator. They leave out the longitudinal shift, anharmonicity and the rest of the zone, so they can't show that a crystal is stable. Against 15 or more crystals' measurements, r²SCAN's and HSE06's highest frequency was typically 2 or 3% off, more if soft. Our DFT code gives the force constants, or VASP the forces on displaced atoms, from which our own scripts take them. The scripts impose the crystal's symmetry and the acoustic sum rule, and find the modes."}, "notes": ["Our DFT code calculated the vibrations at Γ by perturbation theory in RPBE, for the relaxed crystal."], "values": {"lowest_optical_vibration_at_Γ_in_cm⁻¹": 113, "highest_vibration_at_Γ_without_the_longitudinal_shift_in_cm⁻¹": 297}, "structure": {"cell": {"a": 8.325}, "sites": [["Co", "8c", 0.25, 0.25, 0.25], ["As", "24g", 0, 0.1515, 0.3418]], "relaxed_in": "RPBE", "starting_structure": "a measured one from the Crystallography Open Database"}, "notes_on_the_results": {"notes": ["Optical vibrations at Γ in cm⁻¹, each with the element that has the largest share of its kinetic energy: 113 (×3, 98% As), 119 (×3, 100% As), 153 (64% As), 154 (×3, 86% As), 158 (×3, 100% As), 173 (×2, 62% As), 184 (×2, 100% As), 194 (×3, 88% As), 201 (100% As), 202 (×3, 100% As), 226 (×3, 64% As), 237 (×3, 100% As), 240 (100% As), 247 (×2, 100% As), 268 (×3, 78% Co), 277 (64% Co), 285 (×3, 63% Co), 289 (×2, 62% Co), 297 (×3, 75% Co).", "Each element's frequency in cm⁻¹, if one of its atoms moved in every primitive cell, all in step, with the other atoms held, as a root mean square over sites and directions: Co 255 and As 193. The root mean square of all the frequencies at Γ, with the three acoustic ones as zero, is 210 cm⁻¹."]}, "run_times": {"this_calculation": ["Our DFT code, RPBE DFPT Γ-point phonons with their ground state (16 atoms, 7×7×7 k-mesh): 13 min on 16 vCPUs (AMD EPYC)."]}}